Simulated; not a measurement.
{"material": "Pm-3m NbIr₃(100) on C2/m Ni₃Sn₄(001)", "family": "joints between two conductors", "design": {"substrate": "Ni3Sn4", "film": "NbIr3", "fit": 1}, "method": "One abrupt interface between two stoichiometric slabs in vacuum, at 0 K, with the film strained to the substrate. Indices are on the axes of each space group's standard setting. Each crystal was relaxed beforehand in r²SCAN+rVV10 in VASP. The learned potential PET-MAD ranked its faces and endings, and with D3 chose the arrangement, and but for magnetic metals and some other magnets set the film's thinning and inner displacements and each slab's far face, which DFT holds as they are. r²SCAN+rVV10 in our DFT code (PAW, 480 eV, dipole correction) relaxed up to 6 Å on each side of the interface, and the same atoms of each slab alone, for up to three pairs of endings. The values are those of the pair with the highest work of separation less the cost of its two cuts, which is the potential's less what the bare slabs gain in DFT.", "check_against_measurements": {"summary": "The works were compared with published values for 30 pairs. The 6 pairs of solid elements, whose values rest on estimated surface energies, were 0.27 J/m² off (root mean square), but the 24 of a metal on a carbide, nitride or boride, mostly measured as liquid drops and then raised by 28% (the median by which the solid metals' calculated surface energies exceed their liquids' measured surface tensions), were 1.3 J/m² too high on average, and their differences hardly beat predicting none (1.15 against 1.26 J/m²). The work functions of 41 faces, nearly all of elements, were 0.31 eV off, and 0.11 eV too low on average. Works between other compounds, and the distance, are unchecked. About a fifth of the library was added after this comparison: most of its magnets, ordered alloys and semimetals, every crystal of over 24 atoms, and those with Pr, Nd or a noble gas.", "properties": {"work of separation": {"bar": "missed, with an error in a change of 1.18 J/m², against a bar of 0.45 and 1.44 for predicting no change", "least_change_taken_as_resolved": "1.45 J/m²"}, "contact potential": {"bar": "missed, with an error in a change of 0.41 eV, against a bar of 0.30 and 0.82 for predicting no change", "least_change_taken_as_resolved": "0.45 eV"}}}, "warnings": ["Nothing tests how far the two crystals would react in time, or whether this interface could be grown. Other faces, endings or oxygen contents can give very different values."], "substrate": {"formula": "Ni3Sn4", "space_group": "C2/m", "lattice_lengths_A": [12.135, 4.041, 5.201], "face": "(001)", "cells_in_the_ending": 1, "outer_planes_before_relaxing": "NiSn, Sn at 0.7 Å, Ni at 1.7 Å, Sn at 2.6 Å", "on_the_relaxed_bare_face": "each element's outermost atom lies at a depth of 0.0 Å for Sn and 0.1 Å for Ni", "bare_work_function_eV": 4.43}, "film": {"formula": "NbIr3", "space_group": "Pm-3m", "lattice_lengths_A": [3.888, 3.888, 3.888], "face": "(100)", "cells_in_the_ending": 1, "outer_planes_before_relaxing": "Ir₂, NbIr at 1.9 Å", "on_the_relaxed_bare_face": "each element's outermost atom lies at a depth of 0.0 Å for Ir and 1.8 Å for Nb", "note": "The lattice lengths are the unstrained crystal's, and the bare levels the strained film's.", "bare_work_function_eV": 5.02}, "fit": "5 cells of NbIr₃(100) on 3 of Ni₃Sn₄(001), with [02-1] along [1-30], in 73.6 Å² and 123 atoms; the film is strained by −1.3% and −1.4% in the plane and +1.1% along its normal", "values": {"work_of_separation_J_per_m2": 3.75, "shortest_distance_across_A": 2.38, "contact_potential_eV": 0.59}, "standard_errors": {"work_of_separation_J_per_m2": 0.03, "contact_potential_eV": 0.03, "shortest_distance_across_A": 0.02}, "definitions": {"work_of_separation_J_per_m2": "The energy to part the interface into two relaxed slabs, with the film still strained.", "shortest_distance_across_A": "The shortest distance between an atom of the substrate and one of the film.", "contact_potential_eV": "The film's work function less the substrate's, on the bare faces that join.", "standard_errors": "Rough allowances for tied endings, a field in a slab, charge in r²SCAN's bands or a semimetal's gap on the k-mesh. They aren't statistical, and leave out the method's own error."}, "search": ["the learned potential PET-MAD, with D3's dispersion, relaxed 32 placings of 2 pairs of endings, and has a work of separation of 3.77 J/m² for this one", "Ni₃Sn₄ ends, before relaxing and in one cell of its face, in NiSn, Sn at 0.7 Å, Ni at 1.7 Å, Sn at 2.6 Å", "NbIr₃ ends, before relaxing and in one cell of its face, in Ir₂, NbIr at 1.9 Å"], "other_endings": ["in the same DFT with NbIr₃ ending in NbIr, Ir₂ at 1.9 Å, which ranks 0.04 J/m² behind: contact potential +0.65 eV and work of separation 3.68 J/m², with a bare work function of 5.08 eV for NbIr₃ and Nb–Ni nearest across (its joined cell's furthest atom, of Ni, moved 1.02 Å)", "another pair of endings ties with the first, in this ranking or in the potential's alone, so its values could have come first"], "bonding": "shortest distance across 2.38 Å (Ir–Ni, the film's atom first); contacts within 1.17 times their covalent radii and 0.7 Å of both atoms' shortest: Ir–Ni 13.6 per nm² at 2.38–2.95 Å, Ir–Sn 20.4 per nm² at 2.59–3.22 Å", "structure": {"cell_A": [[-6.061, -6.068, 0.0], [6.061, -6.068, 0.0], [0.0, 0.0, 38.4]], "symbols": "Ni Sn Sn Ni Sn Sn Ni Ni Sn Sn Ni Sn Sn Ni Ni Sn Sn Ni Sn Sn Ni Ni Sn Sn Ni Sn Sn Ni Ni Sn Sn Ni Sn Sn Ni Ni Sn Sn Ni Sn Sn Ni Ni Sn Sn Ni Sn Sn Ni Ni Sn Sn Ni Sn Sn Ni Ni Sn Sn Ni Sn Sn Ni Nb Ir Ir Ir Nb Ir Ir Ir Nb Ir Ir Ir Nb Ir Ir Ir Nb Ir Ir Ir Nb Ir Ir Ir Nb Ir Ir Ir Nb Ir Ir Ir Nb Ir Ir Ir Nb Ir Ir Ir Nb Ir Ir Ir Nb Ir Ir Ir Nb Ir Ir Ir Nb Ir Ir Ir Nb Ir Ir Ir", "substrate_atoms": 63, "positions_from_the_learned_potential_A": [[-2.02, -5.5, 6.84], [-0.0, -3.92, 6.75], [4.04, -7.1, 7.21], [-2.02, -3.33, 8.26], [-2.02, -5.7, 9.29], [-0.0, -2.87, 9.81], [4.04, -7.27, 9.98], [-0.0, -0.79, 11.61], [0.0, -5.15, 11.72], [-2.02, -2.36, 12.36], [-2.02, -4.7, 13.3], [0.0, -0.98, 14.24], [-0.0, -4.26, 14.87], [-2.02, -2.55, 14.99], [-0.01, -2.18, 16.65], [4.05, -6.56, 16.69], [-2.05, -3.74, 17.26], [-1.96, -6.11, 18.13], [-0.28, -2.22, 19.39], [0.28, -5.33, 19.62], [-2.06, -4.18, 19.7], [2.02, -5.5, 6.84], [-2.02, -9.99, 6.75], [-4.04, -7.1, 7.21], [2.02, -3.33, 8.26], [2.02, -5.7, 9.29], [-2.02, -8.94, 9.81], [-4.04, -7.27, 9.98], [-2.02, -6.86, 11.61], [4.04, -5.15, 11.72], [2.02, -2.36, 12.36], [2.02, -4.7, 13.3], [-2.02, -7.05, 14.24], [4.04, -4.26, 14.87], [2.02, -2.55, 14.99], [-2.0, -8.22, 16.62], [-4.07, -6.56, 16.69], [2.09, -3.6, 17.52], [2.07, -6.14, 18.14], [-1.57, -8.05, 19.67], [3.75, -5.41, 19.84], [2.15, -3.04, 20.09], [-0.0, -11.57, 6.84], [2.02, -9.99, 6.75], [-0.0, -7.1, 7.21], [-0.0, -9.4, 8.26], [0.0, -11.77, 9.29], [2.02, -8.94, 9.81], [0.0, -7.27, 9.98], [2.02, -6.86, 11.61], [-4.04, -5.15, 11.72], [0.0, -8.43, 12.36], [0.0, -10.77, 13.3], [2.02, -7.05, 14.24], [-4.04, -4.26, 14.87], [0.0, -8.62, 14.99], [2.01, -8.28, 16.66], [0.05, -6.57, 16.67], [-0.02, -9.75, 17.41], [5.96, -6.04, 18.28], [2.07, -8.43, 19.54], [-4.04, -5.88, 19.64], [-0.03, -10.15, 19.99], [3.49, -5.32, 31.65], [2.27, -2.9, 31.61], [1.67, -4.71, 29.72], [-1.97, -9.57, 29.71], [3.48, -5.32, 27.7], [2.27, -2.89, 27.74], [1.67, -4.71, 25.79], [-1.97, -9.57, 25.79], [3.5, -5.33, 23.75], [2.28, -2.9, 23.81], [1.64, -4.72, 21.92], [-1.98, -9.59, 21.85], [-0.15, -4.1, 31.65], [-1.36, -1.68, 31.61], [-1.97, -3.5, 29.72], [0.45, -2.29, 29.71], [-0.15, -4.1, 27.7], [-1.37, -1.68, 27.74], [-1.97, -3.5, 25.8], [0.45, -2.29, 25.79], [-0.16, -4.12, 23.77], [-1.35, -1.66, 23.82], [-1.96, -3.47, 21.97], [0.45, -2.3, 21.94], [-1.36, -7.74, 31.65], [-2.58, -5.32, 31.61], [-3.18, -7.14, 29.72], [-0.76, -5.93, 29.71], [-1.37, -7.74, 27.7], [-2.58, -5.32, 27.74], [-3.18, -7.14, 25.79], [-0.76, -5.93, 25.78], [-1.37, -7.76, 23.76], [-2.58, -5.31, 23.81], [-3.22, -7.17, 21.88], [-0.81, -5.93, 21.9], [-5.0, -6.53, 31.65], [-0.15, -10.18, 31.61], [5.3, -5.93, 29.72], [-4.4, -4.71, 29.71], [-5.0, -6.53, 27.7], [-0.15, -10.17, 27.74], [5.31, -5.92, 25.79], [-4.4, -4.71, 25.79], [-4.98, -6.53, 23.77], [-0.16, -10.16, 23.79], [5.35, -5.94, 21.9], [-4.38, -4.67, 21.93], [2.27, -8.96, 31.65], [1.06, -6.54, 31.61], [0.45, -8.35, 29.72], [2.88, -7.14, 29.71], [2.27, -8.96, 27.7], [1.06, -6.53, 27.74], [0.45, -8.36, 25.79], [2.87, -7.13, 25.79], [2.27, -8.94, 23.78], [1.05, -6.55, 23.79], [0.45, -8.36, 21.84], [2.89, -7.16, 21.88]], "relaxed_positions_A": [[-2.02, -5.5, 6.84], [-0.0, -3.92, 6.75], [4.04, -7.1, 7.21], [-2.02, -3.33, 8.26], [-2.02, -5.7, 9.29], [-0.0, -2.87, 9.81], [4.04, -7.27, 9.98], [0.0, -0.79, 11.61], [0.0, -5.15, 11.72], [-2.02, -2.36, 12.36], [-2.02, -4.7, 13.3], [0.0, -0.98, 14.24], [0.0, -4.26, 14.87], [-2.02, -2.55, 14.99], [-0.02, -2.19, 16.67], [4.05, -6.55, 16.67], [-2.05, -3.76, 17.3], [-1.99, -6.15, 18.12], [-0.3, -2.27, 19.42], [0.31, -5.38, 19.65], [-2.06, -4.29, 19.77], [2.02, -5.5, 6.84], [-2.02, -9.99, 6.75], [-4.04, -7.1, 7.21], [2.02, -3.33, 8.26], [2.02, -5.7, 9.29], [-2.02, -8.94, 9.81], [-4.04, -7.27, 9.98], [-2.02, -6.86, 11.61], [4.04, -5.15, 11.72], [2.02, -2.36, 12.36], [2.02, -4.7, 13.3], [-2.02, -7.05, 14.24], [4.04, -4.26, 14.87], [2.02, -2.55, 14.99], [-2.0, -8.22, 16.61], [-4.1, -6.56, 16.69], [2.09, -3.6, 17.53], [2.07, -6.19, 18.11], [-1.55, -8.05, 19.69], [3.75, -5.4, 19.83], [2.14, -3.01, 20.11], [-0.0, -11.57, 6.84], [2.02, -9.99, 6.75], [-0.0, -7.1, 7.21], [-0.0, -9.4, 8.26], [0.0, -11.77, 9.29], [2.02, -8.94, 9.81], [0.0, -7.27, 9.98], [2.02, -6.86, 11.61], [-4.04, -5.15, 11.72], [0.0, -8.43, 12.36], [0.0, -10.77, 13.3], [2.02, -7.05, 14.24], [-4.04, -4.26, 14.87], [0.0, -8.62, 14.99], [2.01, -8.3, 16.66], [0.04, -6.56, 16.68], [-0.04, -9.76, 17.42], [5.92, -6.06, 18.3], [2.09, -8.47, 19.58], [-4.09, -5.97, 19.65], [0.0, -10.15, 20.01], [3.49, -5.28, 31.68], [2.28, -2.86, 31.64], [1.67, -4.68, 29.74], [-1.97, -9.53, 29.74], [3.49, -5.28, 27.73], [2.27, -2.86, 27.77], [1.67, -4.67, 25.81], [-1.97, -9.53, 25.81], [3.49, -5.3, 23.77], [2.29, -2.86, 23.85], [1.65, -4.68, 21.95], [-1.98, -9.56, 21.89], [-0.15, -4.07, 31.68], [-1.36, -1.65, 31.64], [-1.97, -3.46, 29.74], [0.46, -2.25, 29.74], [-0.15, -4.07, 27.73], [-1.36, -1.64, 27.77], [-1.97, -3.47, 25.82], [0.45, -2.24, 25.81], [-0.15, -4.07, 23.77], [-1.36, -1.62, 23.86], [-1.96, -3.42, 21.98], [0.46, -2.26, 21.96], [-1.36, -7.71, 31.68], [-2.57, -5.29, 31.64], [-3.18, -7.1, 29.74], [-0.76, -5.89, 29.74], [-1.36, -7.71, 27.73], [-2.58, -5.28, 27.77], [-3.18, -7.1, 25.8], [-0.75, -5.9, 25.81], [-1.36, -7.72, 23.76], [-2.58, -5.28, 23.83], [-3.21, -7.13, 21.91], [-0.81, -5.86, 21.93], [-5.0, -6.5, 31.68], [-0.15, -10.14, 31.64], [5.3, -5.89, 29.74], [-4.39, -4.68, 29.74], [-5.0, -6.5, 27.73], [-0.15, -10.14, 27.77], [5.31, -5.88, 25.82], [-4.39, -4.67, 25.82], [-4.99, -6.49, 23.77], [-0.15, -10.13, 23.83], [5.32, -5.89, 21.94], [-4.38, -4.66, 21.93], [2.28, -8.92, 31.68], [1.06, -6.5, 31.64], [0.46, -8.32, 29.74], [2.88, -7.11, 29.74], [2.27, -8.92, 27.73], [1.06, -6.5, 27.77], [0.45, -8.32, 25.82], [2.87, -7.1, 25.81], [2.27, -8.91, 23.78], [1.05, -6.51, 23.82], [0.46, -8.32, 21.87], [2.88, -7.11, 21.91]], "largest_force_eV_per_A": 0.044}, "run_times": ["structure search with the learned potential PET-MAD and D3 (123 atoms): 254 s on 16 vCPUs (AMD EPYC).", "r²SCAN+rVV10 relaxation of a slab in our DFT code, 5 runs (60 to 123 atoms): 62 to 313 s each on 16 vCPUs (AMD EPYC, Intel Xeon).", "r²SCAN+rVV10 single point of a slab in our DFT code, 5 runs (60 to 123 atoms): 50 to 337 s each on 16 vCPUs (AMD EPYC, Intel Xeon)."]}